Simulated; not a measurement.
{"series": "Ru(cymene)* → Ru* + cymene* (cymene is p-cymene, C10H14), on the clean faces of conductors", "what_changes": "the face", "about": "These values are gathered from the members' own records, and the series may have further members that aren't given here. A pair of members is compared in the methods that have both. The methods disagree on it if two put it in opposite orders, each by more than any stated margin, and it's otherwise too close to tell if one is within that margin. Signs are counted likewise. A percentage is null where the mean size is within the margin. Agreement between methods doesn't show that they're right.", "quantities": [{"quantity": "the reaction's energy, in eV", "methods_and_checks": ["Plane-wave PAW DFT. rev-vdW-DF2 made the structures and vibrations, from starts that learned potentials proposed, and r²SCAN+rVV10, optB88-vdW and RPBE are single points on those structures. optB88-vdW is close kin to rev-vdW-DF2, so their agreement shows little, and RPBE has no dispersion, so it binds large fragments too weakly. A star marks what is adsorbed. Each fragment is alone in its cell on a clean face, where a film that grows is crowded and rough. Energies are electronic, with no zero-point energy unless they say so. Against 9 binding energies of H, O and small molecules on Ru, Rh and Ir, derived from measurements, the mean absolute error was 0.33 eV (29% of the mean size) in rev-vdW-DF2, 0.49 (43%) in r²SCAN+rVV10, 0.33 (29%) in optB88-vdW and 0.29 (25%) in RPBE. In rev-vdW-DF2, all of them were too strong. RPBE's error is mostly that of NH₃ and two alkanes, which it binds too weakly or not at all. In rev-vdW-DF2, 7 differences between them of over 0.2 eV (0.61 on average) were 25% off, and 100% had the right sign. So rev-vdW-DF2 missed our pass mark (0.2 eV and 25%, with differences under 50% off and 85% right in sign). Trends between faces are barely tested. No measured case had a halogen, a precursor or a large ligand, or was on Mo or a compound. In all 26 whole reactions that were checked against tabulated enthalpies (of metal halides, carbonyls and RuO₄), all four methods put the way from the gaseous precursor to the film too far uphill, by a mean 1.6 to 1.9 eV a molecule (47% to 57% of the mean size). Their spread doesn't show this error, and how it's shared among the steps is unknown."], "members": [{"member": "Ru(0001)", "rev-vdW-DF2": -0.3, "r²SCAN+rVV10": -0.42, "optB88-vdW": -0.08, "RPBE": 0.74}, {"member": "Ru(10-11)", "rev-vdW-DF2": -0.3, "r²SCAN+rVV10": -0.35, "optB88-vdW": -0.16, "RPBE": 0.36}, {"member": "Ru(10-15)", "note": "Ru(cymene)* has a ring that lies on the slab, and holds its Ru by only one carbon, so it's well on the way to splitting.", "rev-vdW-DF2": 0.21, "r²SCAN+rVV10": 0.23, "optB88-vdW": 0.19, "RPBE": 0.09}], "agreement": {"margin": 0.05, "all methods but RPBE": {"on_each_member's_sign": {"agree": 3, "disagree": 0}, "on_each_pair's_order": {"agree": 2, "disagree": 1}}, "all methods": {"on_each_member's_sign": {"agree": 1, "disagree": 2}, "on_each_pair's_order": {"agree": 0, "disagree": 3}}, "r²SCAN+rVV10 against rev-vdW-DF2": {"on_each_member's_sign": {"agree": 3, "disagree": 0}, "on_each_pair's_order": {"agree": 2, "disagree": 0, "too_close_to_tell": 1}, "mean_difference": -0.05, "mean_absolute_difference_as_percent_of_the_mean_size": 23.5, "mean_absolute_difference_in_changes_between_members_as_percent_of_their_mean_size": 27.5}, "optB88-vdW against rev-vdW-DF2": {"on_each_member's_sign": {"agree": 3, "disagree": 0}, "on_each_pair's_order": {"agree": 2, "disagree": 0, "too_close_to_tell": 1}, "mean_difference": 0.113, "mean_absolute_difference_as_percent_of_the_mean_size": 46.9, "mean_absolute_difference_in_changes_between_members_as_percent_of_their_mean_size": 47.1}, "RPBE against rev-vdW-DF2": {"on_each_member's_sign": {"agree": 1, "disagree": 2}, "on_each_pair's_order": {"agree": 0, "disagree": 2, "too_close_to_tell": 1}, "mean_difference": 0.527, "mean_absolute_difference_as_percent_of_the_mean_size": 224.7, "mean_absolute_difference_in_changes_between_members_as_percent_of_their_mean_size": 227.5}}}, {"quantity": "the barrier, as the rise from the reactants to the highest of them, the top and the products, in eV", "methods_and_checks": ["Plane-wave PAW DFT. rev-vdW-DF2 made the structures and vibrations, from starts that learned potentials proposed, and r²SCAN+rVV10, optB88-vdW and RPBE are single points on those structures. optB88-vdW is close kin to rev-vdW-DF2, so their agreement shows little, and RPBE has no dispersion, so it binds large fragments too weakly. A star marks what is adsorbed. Each fragment is alone in its cell on a clean face, where a film that grows is crowded and rough. Energies are electronic, with no zero-point energy unless they say so. Against 15 barriers of small molecules on Ru, Rh, Ir and NiAl, derived from measurements (three are those of functionals that match molecular beams, one of them RPBE), the mean absolute error was 0.41 eV (46% of the mean size) in rev-vdW-DF2, 0.50 (55%) in r²SCAN+rVV10, 0.35 (39%) in optB88-vdW and 0.16 (18%) in RPBE. On average rev-vdW-DF2 put the 7 from the gas 0.56 eV (77%) too low, the 5 splittings on the surface 0.29 eV (31%) too low and the 3 recombinations 0.28 eV (22%) too high. In rev-vdW-DF2, 29 differences between them of over 0.2 eV (0.87 on average) were 58% off, and 86% had the right sign. So rev-vdW-DF2 missed our pass mark (0.2 eV and 25%, with differences under 50% off and 85% right in sign). RPBE met it. Trends between faces are barely tested. No measured case had a halogen, a precursor or a large ligand, or was on Mo or a silicide. In all 26 whole reactions that were checked against tabulated enthalpies (of metal halides, carbonyls and RuO₄), all four methods put the way from the gaseous precursor to the film too far uphill, by a mean 1.6 to 1.9 eV a molecule (47% to 57% of the mean size). Their spread doesn't show this error, and how it's shared among the steps is unknown."], "members": [{"member": "Ru(0001)", "note": "On a rigid slab the saddle has no imaginary mode, so its lowest one is left out of the rates.", "rev-vdW-DF2": 0.77, "r²SCAN+rVV10": 0.72, "optB88-vdW": 0.96, "RPBE": 1.83}, {"member": "Ru(10-11)", "note": "On the lowest proposed path DFT couldn't converge this step's saddle, so the barrier is only an estimate, which may be too high or too low. ", "rev-vdW-DF2": 1.16, "r²SCAN+rVV10": 1.19, "optB88-vdW": 1.14, "RPBE": 1.55}, {"member": "Ru(10-15)", "note": "The Ru–C distance is already 2.68 Å in the minimum before this saddle, which is past what counts as a bond. Ru(cymene)* has a ring that lies on the slab, and holds its Ru by only one carbon, so it's well on the way to splitting.", "r²SCAN+rVV10": 1.38, "optB88-vdW": 1.17, "RPBE": 1.26}]}]}